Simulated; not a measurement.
{"formula": "Cu2HgSnTe3S", "space_group": "Cm", "property": "pair of antisites", "of": {"defect": "Cu and Hg on each other's sites", "charge": 0}, "method": {"name": "r²SCAN+rVV10 supercell, relaxed in a fixed cell", "program": "dft", "known_error": "It wasn't checked against measurement; in our tests larger cells changed it by up to 0.52 eV, and may change it by more where the two atoms aren't neighbours or leave their sites."}, "notes": ["Two nearby atoms of unlike elements, from among Cu, Hg, Sn and Te, were exchanged in a supercell of 48 atoms that repeats every 11.3 Å, and all atoms were relaxed in the fixed cell.", "An element's sites are numbered in the order in which the structure lists them.", "The values leave out spin–orbit coupling.", "The remaining notes are on the crystal's structure and ground state.", "r²SCAN+rVV10 puts Cu's and Ag's filled d levels too high, so such a compound's gap is typically 0.6 to 1.1 eV too narrow, and can close."], "structure": {"cell": {"a": 8.547, "b": 8.579, "c": 7.306, "beta": 125.2}, "sites": [["Cu", "4b", 0, 0.2237, 0], ["Hg", "2a", 0.4779, 0, 0.4662], ["Sn", "2a", 0.0054, 0, 0.4664], ["Te", "2a", 0.6053, 0, 0.1852], ["Te", "4b", 0.1349, 0.2475, 0.765], ["S", "2a", 0.1013, 0, 0.203]], "relaxed_in": "r²SCAN+rVV10", "starting_structure": "a calculated one from the Open Quantum Materials Database"}, "values": {"energy_to_exchange_two_nearby_atoms_eV": 0.14}, "ground_state": {"method": "r²SCAN+rVV10", "program": "dft", "energy_above_hull_meV_per_atom": 35, "magnetic_order": "none"}, "notes_on_the_results": {"notes": ["The cheapest pair that stays exchanged is Cu–Hg (4.47 Å), whose exchange takes 0.14 eV.", "The mean distance to the atoms that were nearest to each site goes from 2.27 to 2.59 Å with Hg on Cu's site (1 S) and from 2.77 to 2.52 Å with Cu on Hg's site (3 Te and 1 S, which end at 2.28 to 2.62 Å).", "A learned potential (PET-OMat) gave DFT its first guesses, and found no other low minimum by pushing the atoms around this pair, leaving aside any in which it goes back. Also relaxed: Cu–Hg (4.33 Å), 0.03 eV higher; Cu–Hg (4.24 Å), 0.04 eV higher; Cu–Hg (3.99 Å), 0.07 eV higher; Hg–Sn (4.30 Å), 0.62 eV higher; Hg–Sn (4.04 Å), 0.64 eV higher; Hg–Sn (4.51 Å), 0.70 eV higher; Cu–Sn (4.44 Å), 1.01 eV higher; Cu–Sn (4.37 Å), 1.08 eV higher; Cu–Sn (4.35 Å), 1.17 eV higher; Cu–Sn (3.89 Å), 1.20 eV higher; Cu–Te1 (4.71 Å) from its first guess, 2.83 eV higher; Cu–Te1 (5.23 Å) from a pushed guess, 2.97 eV higher; and 4 more. Part of that comparison is only on the relaxation's coarser k-points. Cu–Te1 (2.62 Å) doesn't count, since on relaxing one of the two atoms goes back to its own site. Further pairs were relaxed only with that potential, which puts Hg–Te1 (2.82 Å), Hg–Te2 (2.81 Å), Sn–Te1 (2.80 Å) and 2 more higher, though it can misrank them."]}, "run_times": {"this_property": ["The learned potential PET-OMat, relaxations of a supercell with an antisite pair, 2 runs (48 atoms): 54 s (3 defect positions) and 63 s (17 defect positions) on 16 vCPUs.", "r²SCAN+rVV10 relaxation in a fixed cell, 19 runs (48 atoms, 12 k-points): from 54 s (5 steps) to 5.4 min (28 steps) on 16 vCPUs, summing to 35 min.", "r²SCAN+rVV10 relaxation in a fixed cell (48 atoms, 12 k-points, 4 steps): 5 s on one H100 GPU.", "r²SCAN+rVV10 single point, 21 runs (48 atoms): from 67 s (12 k-points, spin-polarised) to 6.1 min (5×5×5 k-mesh) on 16 vCPUs, summing to 47 min.", "r²SCAN+rVV10 single point, 11 runs (48 atoms): from 5 s (12 k-points, spin-polarised) to 11 s (5×5×5 k-mesh) on one H100 GPU, summing to 68 s.", "r²SCAN+rVV10 single point, 12 runs: from 25 s (8 atoms, 72 k-points) to 18 min (48 atoms, 12 k-points, spin-polarised) on 4 vCPUs, summing to 65 min.", "Together these used 27 vCPU-hours and 73 s of an H100.", "Its runs, timed or not, include those on the perfect crystal."]}}